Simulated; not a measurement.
{"formula": "La5Ru3", "space_group": "P-1", "property": "Mössbauer parameters", "of": {"nucleus": "99Ru"}, "method": {"name": "r²SCAN", "program": "dft", "known_error": "In our tests its isomer shifts missed 11 measured ones by 0.06 mm/s on average, of a range of 1.9."}, "notes": ["The parameters are for atoms at rest. Velocities are for the γ ray of 89.4 keV. The coupling is eQVzz, for the excited level's tabulated quadrupole moment Q of +231 mb (Stone, IAEA, INDC(NDS)-0833, 2021). A site's number counts its element's sites in the structure's order.", "The isomer shift is against Ru metal, from the density at the nucleus by a straight line that is fitted to the measured shifts of 11 sites. Four of those are complex ions, which we calculated in salts of our own choice. We haven't compared this nucleus's calculated couplings with measured ones.", "Where the asymmetry is near 1, the signs and Vzz's axis say little."], "caution": "The crystal's structure or ground state is in some doubt; see the notes after the results.", "values": {"sites": {"Ru1": {"isomer_shift_mm_per_s": -0.05, "quadrupole_coupling_mm_per_s": -0.67, "Vzz_1e21_V_per_m2": -8.61, "asymmetry": 0.36, "Vzz_axis": "at 77° to its shortest bond (to La)"}, "Ru2": {"isomer_shift_mm_per_s": 0.06, "quadrupole_coupling_mm_per_s": 0.58, "Vzz_1e21_V_per_m2": 7.45, "asymmetry": 0.73, "Vzz_axis": "at 29° to its shortest bond (to La)"}, "Ru3": {"isomer_shift_mm_per_s": 0.17, "quadrupole_coupling_mm_per_s": -0.37, "Vzz_1e21_V_per_m2": -4.78, "asymmetry": 0.89, "Vzz_axis": "at 72° to its shortest bond (to La)"}}, "mean_isomer_shift_mm_per_s": 0.06}, "structure": {"cell": {"a": 6.472, "b": 7.561, "c": 9.082, "alpha": 88.36, "beta": 78.72, "gamma": 81.21}, "sites": [["La", "2i", 0.0158, 0.2989, 0.3472], ["La", "2i", 0.1144, 0.834, 0.2413], ["La", "2i", 0.2694, 0.4194, 0.9618], ["La", "2i", 0.4028, 0.8855, 0.8104], ["La", "2i", 0.4415, 0.288, 0.5658], ["Ru", "2i", 0.0483, 0.177, 0.0288], ["Ru", "2i", 0.2465, 0.0047, 0.5047], ["Ru", "2i", 0.3954, 0.49, 0.2711]], "relaxed_in": "r²SCAN", "starting_structure": "a calculated one from the Alexandria database"}, "ground_state": {"method": "r²SCAN", "program": "dft", "energy_above_hull_meV_per_atom": 33, "magnetic_order": "none"}, "notes_on_the_results": {"notes": ["By Löwdin's projections, Ru1's d orbitals hold 7.54 electrons, and dxy + dx²−y² − (dxz + dyz)/2 − dz² is −0.03, with z along the axis of Vzz; Ru2's d orbitals hold 7.50 electrons, and dxy + dx²−y² − (dxz + dyz)/2 − dz² is −0.06, with z along the axis of Vzz; Ru3's d orbitals hold 7.55 electrons, and dxy + dx²−y² − (dxz + dyz)/2 − dz² is +0.02, with z along the axis of Vzz. These counts move charge from anions to cations, so they compare only between sites with like neighbours, and to about 0.03 electron. A positive imbalance makes Vzz more positive, but uneven p orbitals, which aren't counted, often outweigh it.", "The remaining notes are on the crystal's structure and ground state.", "Started from a learned potential's guess instead, DFT relaxes the crystal into another form, with space group P-1 and 27.23 Å³ per atom, which is 4 meV per atom lower."]}, "run_times": {"this_property": ["r²SCAN single point with electric field gradients, 2 runs (16 atoms): 49 s (240 k-points) and 75 s (480 k-points) on 16 vCPUs (AMD EPYC).", "r²SCAN single point (16 atoms, 240 k-points): 66 s on 16 vCPUs (AMD EPYC).", "Together these used 51 vCPU-minutes."]}}